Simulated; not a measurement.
{"formula": "TaRhSn", "space_group": "F-43m", "property": "Seebeck coefficient against doping and temperature", "of": {"carriers": "electrons"}, "method": {"name": "Boltzmann equation at a constant relaxation time, on HSE06's bands with spin–orbit coupling, as our own script fitted them to its levels and r²SCAN's", "program": "The DFT code and BoltzTraP2 26.3.1", "known_error": "In our only tests with gaps over 1 eV in r²SCAN, on three oxides and TiCoSb, whose gaps reach 2.2 eV, it fell short of all 14 measured coefficients, typically by a third."}, "notes": ["BoltzTraP2 interpolated the bands from 139 k-points that symmetry leaves distinct, and misses further points near the edges by about 3 meV.", "In an intermetallic compound of a transition metal, HSE06 can make the gap far too wide.", "Each mass is that of one parabolic band with as many electrons and the same conductivity or Seebeck coefficient.", "While one sign of carrier conducts, the coefficient depends on how the relaxation time changes with energy, and not on its length. The second set of values has scattering in proportion to the density of states, which in doped crystals missed measurements by more, nearly always falling short, and sometimes had the wrong sign.", "Doping only moves the Fermi level in the static crystal's bands, which is crude at 10²¹ per cm³. Phonon drag and polarons are left out, and whether the crystal can be so doped or so heated isn't calculated.", "The remaining notes are on the crystal's structure and ground state.", "In an intermetallic compound, boride, carbide or silicide of a transition metal, the gap in r²SCAN can be too wide as well as too narrow.", "With spin–orbit coupling a gap in r²SCAN is usually too narrow, so it needn't be nearer the real one than the gap without."], "caution": "Some of these results are doubtful; see the notes after them.", "values": {"net_doping_per_cm3": [1e+18, 1e+19, 1e+20, 1e+21], "seebeck_coefficient_microvolt_per_K": {"300 K": [-467, -272, -107, -35], "600 K": [-566, -369, -186, -79], "900 K": [-638, -441, -253, -124]}, "seebeck_coefficient_with_scattering_by_density_of_states_microvolt_per_K": {"300 K": [-408, -216, -60, 9], "600 K": [-498, -301, -118, 2], "900 K": [-555, -357, -167, -20]}, "conductivity_over_relaxation_time_1e18_per_ohm_m_s": {"300 K": [0.072, 0.71, 6.3, 35], "600 K": [0.059, 0.59, 5.4, 34], "900 K": [0.048, 0.48, 4.5, 31]}, "undoped_seebeck_coefficient_microvolt_per_K": {"900 K": -360}, "undoped_seebeck_coefficient_with_scattering_by_density_of_states_microvolt_per_K": {"900 K": -760}, "undoped_conductivity_over_relaxation_time_1e18_per_ohm_m_s": {"900 K": 0.0017}, "undoped_carriers_of_each_sign_per_cm3": {"900 K": 2.5e+16}, "fermi_level_above_the_conduction_band_bottom_eV": {"300 K": [-0.08, -0.01, 0.08, 0.3], "600 K": [-0.22, -0.09, 0.05, 0.28], "900 K": [-0.38, -0.2, -0.01, 0.25]}, "conductivity_mass_in_electron_masses": {"300 K": [0.39, 0.4, 0.45, 0.81], "600 K": [0.48, 0.48, 0.52, 0.84], "900 K": [0.59, 0.59, 0.63, 0.9]}, "seebeck_mass_in_electron_masses": {"300 K": [0.81, 0.82, 0.84, 1.2], "600 K": [0.88, 0.88, 0.91, 1.4], "900 K": [1.0, 1.0, 1.1, 1.6]}, "highest_power_factor_over_relaxation_time_1e10_W_per_m_K2_s": {"300 K": 7.6, "600 K": 21, "900 K": 48}, "doping_at_that_power_factor_per_cm3": {"300 K": 5e+19, "600 K": 1e+21, "900 K": 1e+21}, "seebeck_coefficient_at_that_power_factor_microvolt_per_K": {"300 K": -145, "600 K": -79, "900 K": -124}, "with_a_coefficient_of_at_least_100_microvolt_per_K": {"highest_power_factor_over_relaxation_time_1e10_W_per_m_K2_s": {"600 K": 20}, "doping_at_that_power_factor_per_cm3": {"600 K": 2e+20}, "seebeck_coefficient_at_that_power_factor_microvolt_per_K": {"600 K": -138}}, "gap_of_these_bands_eV": 1.45}, "structure": {"cell": {"a": 6.155}, "sites": [["Ta", "4a", 0, 0, 0], ["Rh", "4c", 0.25, 0.25, 0.25], ["Sn", "4b", 0.5, 0.5, 0.5]], "relaxed_in": "r²SCAN", "starting_structure": "a calculated one from the Materials Project"}, "ground_state": {"method": "r²SCAN", "program": "dft", "energy_above_hull_meV_per_atom": 0, "magnetic_order": "none"}, "notes_on_the_results": {"notes": ["The bands are r²SCAN's, corrected by a fit to HSE06's own levels at 58 k-points. Near the edges the fit misses a point that is left out of it by about 3 meV, on average.", "The bands have a gap of 1.45 eV, against a gap of 1.12 eV in r²SCAN with spin–orbit coupling.", "Within 0.3 eV of their bottom, the conduction bands have minima at X (3 valleys). Valleys with a barrier of under 15 meV between them count as one.", "The undoped values hang on the gap, and the coefficient above all on the assumption that electrons and holes have the same relaxation time. At 900 K they hold only for a perfect crystal, since a real one's defects can outnumber so few carriers. At 300 and 600 K the gap is too wide for the sums to give them.", "The highest power factor is sought among the dopings of 10¹⁷ to 10²¹ per cm³ that give the coefficient the carriers' own sign, and leave the Fermi level within 0.5 eV of the gap. At 600 and 900 K it is still rising at one of those limits. At 600 K its coefficient is under 100 μV/K in size, so the carriers' own conduction of heat would leave a poor thermoelectric."]}, "run_times": {"this_property": ["r²SCAN+SOC single point with band energies, 6 runs (3 atoms, 6×6×6 k-mesh): from 6 s (bands at 35 k-points) to 20 s (bands at 109 k-points) on 4 vCPUs, summing to 55 s.", "Gaussian-process model of a hybrid's correction to the bands, 3 runs: 1 to 2 s each on 4 vCPUs (Intel Xeon), summing to 4 s.", "HSE06+SOC single point with band energies, 2 runs (3 atoms, 5×5×5 k-mesh, light settings): 25 s (bands at 20 k-points) and 45 s (bands at 28 k-points) on 16 vCPUs (AMD EPYC).", "BoltzTraP2, band interpolation and Boltzmann transport (3 atoms, 10 bands, 139 irreducible k-points): 17 s on 4 vCPUs (Intel Xeon).", "BoltzTraP2, band interpolation and search for valleys (3 atoms, 10 bands, 139 irreducible k-points): 9 s on 4 vCPUs (Intel Xeon).", "Together these used 24 vCPU-minutes."]}}